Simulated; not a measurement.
{"formula": "BaSr2CaAu", "space_group": "P4/mmm", "property": "plasma frequency and Fermi velocity", "method": {"name": "r²SCAN", "program": "The DFT code and BoltzTraP2 26.3.1", "known_error": "In our tests on 28 metals, its plasma frequencies missed the measured ones by 13% in the median and were mostly too high, most of all in the magnets Fe and FeSn, at 1.7 and 2.6 times the measured."}, "notes": ["BoltzTraP2 interpolated the bands from 576 irreducible k-points. The sums over the Fermi surface are at 300 K, without spin–orbit coupling. The plasma frequency is Drude's, unscreened. All electrons are taken to have one mean free path λ, which isn't calculated. Correlations that make electrons heavier are left out."], "values": {"plasma_frequency_eV": 2.59, "rms_fermi_velocity_1e5_m_per_s": 3.74, "resistivity_times_mean_free_path_1e-16_ohm_m2": 31.1, "lowest_plasma_frequency_eV": 2.52, "highest_plasma_frequency_eV": 2.73, "resistivity_times_mean_free_path_along_best_axis_1e-16_ohm_m2": 29.7, "resistivity_times_mean_free_path_along_worst_axis_1e-16_ohm_m2": 31.9}, "structure": {"cell": {"a": 6.238, "c": 5.922}, "sites": [["Ba", "1a", 0, 0, 0], ["Sr", "2e", 0, 0.5, 0.5], ["Ca", "1c", 0.5, 0.5, 0], ["Au", "1d", 0.5, 0.5, 0.5]], "relaxed_in": "r²SCAN", "starting_structure": "a calculated one from the Alexandria database"}, "ground_state": {"method": "r²SCAN", "program": "dft", "energy_above_hull_meV_per_atom": 27, "magnetic_order": "none"}, "notes_on_the_results": {"notes": ["The plasma frequency is 2.52 eV in the ab plane and 2.73 along c, with a root mean square of 2.59. On their own k-mesh, these sums have 0.85 states per eV and atom at the Fermi level.", "The resistivity times λ is 31.9 × 10⁻¹⁶ Ω m² in the ab plane and 29.7 along c, with a harmonic mean of 31.1."]}, "run_times": {"this_property": ["r²SCAN single point with band energies, 2 runs (5 atoms, 200 k-points): 11 s (bands at 100 k-points) and 15 s (bands at 45 k-points) on 4 vCPUs (AMD EPYC).", "r²SCAN single point with band energies, 5 runs (5 atoms, 200 k-points): from 8 s (bands at 320 k-points) to 13 s (bands at 576 k-points) on 16 vCPUs (AMD EPYC), summing to 52 s.", "BoltzTraP2, band interpolation and Boltzmann transport, 4 runs (5 atoms): from 3 s (4 bands, 45 irreducible k-points) to 5 s (4 bands, 576 irreducible k-points) on 4 vCPUs (Intel Xeon), summing to 15 s.", "Together these used 17 vCPU-minutes."]}}